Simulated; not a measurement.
{"formula": "GaAlP2", "space_group": "P-4m2", "property": "point defect", "of": {"defect": "P vacancy"}, "method": {"name": "HSE06 supercell at one k-point, with the atoms held where r²SCAN left them after a search in PBEsol, and corrected for its size", "program": "VASP 6.6.1, with our DFT code for the band gap and the permittivities, and pydefect 0.10.1 for the correction", "known_error": "Seven anion vacancies' levels were 0.5 eV from measured ones on average."}, "notes": ["Charges from +3 to −3 were calculated, in a supercell of 48 atoms whose images lie 10.2 Å apart. There, at one mean-value k-point, away from Γ, VASP relaxed 19 defect structures with PBEsol, and then, with r²SCAN, the best at each charge that the defect held. A relaxation stops, often at its first step in the second functional, once it is predicted to gain under 4 meV more in the first or 8 meV in the second, and that gain is counted. One that runs out of steps may have up to 50 meV left. The size correction (after Kumagai and Oba) uses a static permittivity of 10.4 to 10.5 by axis.", "The remaining notes are on the crystal's structure and ground state.", "The gap in r²SCAN is typically 20 to 30% too narrow, by our tests."], "caution": "Some of these results are doubtful; see the notes after them.", "values": {"host_band_gap_eV": 2.29, "stable_charges": [3, 1, -1], "further_charges_may_be_stable": true, "transition_levels": [{"charges": "+3/+1", "above_valence_band_eV": 0.29, "below_conduction_band_eV": 1.99}, {"charges": "+1/-1", "above_valence_band_eV": 1.53, "below_conduction_band_eV": 0.76}]}, "structure": {"cell": {"a": 3.867, "c": 5.464}, "sites": [["Ga", "1a", 0, 0, 0], ["Al", "1c", 0.5, 0.5, 0.5], ["P", "2g", 0, 0.5, 0.2501]], "relaxed_in": "r²SCAN", "starting_structure": "a calculated one from the Materials Project"}, "ground_state": {"method": "r²SCAN", "program": "our DFT code", "energy_above_hull_meV_per_atom": 4, "magnetic_order": "none"}, "notes_on_the_results": {"notes": ["VASP then ran HSE06 on seven of the defect's structures and on the perfect cell, with the atoms held. Those are the states that were stable in r²SCAN or might become so, and the hybrid hasn't tested any other charge. The valence-band top is the perfect cell's highest level, moved by r²SCAN's step from its k-point to the true top, and the gap of 2.3 eV is HSE06's by our DFT code.", "As the Fermi level rises through the gap, the defect's charge goes from +3 to +1, then −1. (+3/+1) lies 0.29 eV above the valence-band top and 1.99 eV below the conduction-band bottom. It takes more than one electron at once, but there the charge +2 lies 0.08 eV higher, so near that a negative U isn't shown. (+1/−1) lies 1.53 eV above the valence-band top and 0.76 eV below the conduction-band bottom. It takes more than one electron at once, but there the charge 0 lies 0.02 eV higher, so near that a negative U isn't shown.", "Counting from the valence-band top, the study from r²SCAN's energies, in the same gap, has (+3/+1) at 0.24 eV; (+1/0) at 1.47 eV; (0/−1) at 1.56 eV.", "At a charge of +3, its 2 nearest Ga (at first 2.37 Å away) move about 0.55 Å outwards, and its 2 nearest Al (at first 2.37 Å away) move about 0.5 Å outwards. At a charge of +1, its 2 nearest Ga (at first 2.37 Å away) move by up to 0.3 Å outwards and 0.2 Å inwards, and its 2 nearest Al (at first 2.37 Å away) move about 0.05 Å inwards. At a charge of −1, its 2 nearest Ga (at first 2.37 Å away) move about 0.25 Å inwards, and its 2 nearest Al (at first 2.37 Å away) move about 0.3 Å inwards.", "That near the valence-band top, and at so high a charge, (+3/+1) may not lie in the gap at all, given the error of the correction for the cell's size.", "Another form of this crystal is 1 meV per atom lower, so this one may be unstable to a distortion that this supercell can't hold."]}, "run_times": {"this_property": ["Our DFT code, r²SCAN single point (4 atoms, 108 k-points): 3 s on 4 vCPUs (AMD EPYC 9R45).", "Our DFT code, HSE06 single point with band energies (4 atoms, 108 k-points, bands at 1 k-point): 12 s on 16 vCPUs (Intel Xeon).", "Our DFT code, r²SCAN single point with band energies (4 atoms, 216 k-points, bands at 4 k-points): 5 s on 4 vCPUs (Intel Xeon 6975P-C).", "Our DFT code, r²SCAN DFPT Γ-point phonons, permittivity and Born charges with their ground state (4 atoms, 245 k-points, 700-point k-mesh for the density and further k-points of its own for the field's response): 22 s on 4 vCPUs (Intel Xeon 6975P-C).", "pydefect, finite-size charge corrections, 28 runs: 1 to 2 s each on 4 vCPUs, summing to 52 s.", "Its runs, timed or not, include those on the perfect crystal, and the semilocal search for the defect's structures."]}}